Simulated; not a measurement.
{"formula": "Er3Al5O12", "space_group": "Ia-3d", "property": "relaxed structure and ground state", "method": {"name": "r²SCAN+D3", "program": "our DFT code", "in_general": "The crystal is relaxed with density functional theory in our DFT code, a plane-wave PAW code, using r²SCAN+D3, with spin. That is r²SCAN, a meta-GGA functional, with the D3(BJ) correction for dispersion forces. DFT starts from a learned potential's guess (PET-MAD or PET-OMat) where that lies near the starting structure, and from the starting structure too where the guess goes far. A few collinear magnetic orders are tried wherever a moment survives, and the relaxation keeps the starting symmetry unless such an order lowers it. All this is at 0 K, for perfectly ordered crystals, without zero-point energy, spin–orbit coupling or a Hubbard U. D3 adds an attraction between pairs of atoms, whose strength goes by their elements and their numbers of neighbours. It is used with Becke–Johnson damping and without its three-body term. D4 has one, but its pair terms differ too, since they depend on charges and have other fitted numbers. In the binding between layers, chains or molecules, that difference outweighed the triples in about half of 38 crystals that we compared. For some elements the pairs' strength can change abruptly with the number of neighbours, which put steps of up to 75 meV per atom in the energies of their measured crystals as we scaled the cells. Such steps turned up with Cr, Mn, Fe, Co, Ni, Ge, Mo, Tc, Ru, Pd, In, Sn, W, Re, Tl and Pb, though seldom with some of them.", "caveats": ["Holding 4f in the core leaves false steps in formation energy. Beyond La's own error against measurement, our sesquioxides in plain r²SCAN are bound too weakly by 0.4 eV for each Pr, 0.25 for Nd and 0.1 for Sm, and too strongly by up to 0.1 for Tb to Er and 0.2 for Tm.", "The steps are smaller in alloys. The energy above competing phases mostly cancels these steps. A frozen 4f shell overstates the lanthanides' contraction. In our r²SCAN tests against measured cells, insulators' volumes were typically 2% too large with Pr or Nd and 1 to 2% too small with Dy to Tm, against 0.5% too large with Y, La or Lu.", "Our PAW files hold the 4f electrons of Er in the core, as those of a trivalent ion, so its 4f moments and levels are left out unless a method treats that shell by name."]}, "notes": ["Er is calculated as trivalent, with its 4f electrons held in the core, so their moment and levels are left out. Its PAW file is pslibrary's, regenerated by Quantum ESPRESSO 7.5's atomic code with an added f projector that was set by agreement with VASP.", "Holding 4f in the core leaves false steps in formation energy. Beyond La's own error against measurement, our sesquioxides in plain r²SCAN are bound too weakly by 0.4 eV for each Pr, 0.25 for Nd and 0.1 for Sm, and too strongly by up to 0.1 for Tb to Er and 0.2 for Tm. Gd's and Lu's, with 4f in the valence, are 0.15 and 0.2 too weak on that scale. The steps are smaller in alloys. The energy above competing phases mostly cancels these steps. A frozen 4f shell overstates the lanthanides' contraction. In our r²SCAN tests against measured cells, insulators' volumes were typically 2% too large with Pr or Nd and 1 to 2% too small with Dy to Tm, against 0.5% too large with Y, La or Lu."], "structure": {"cell": {"a": 11.899}, "sites": [["Er", "24c", 0.125, 0, 0.25], ["Al", "16a", 0, 0, 0], ["Al", "24d", 0.375, 0, 0.25], ["O", "96h", 0.0301, 0.052, 0.6492]], "relaxed_in": "r²SCAN+D3", "starting_structure": "a measured one from the Crystallography Open Database", "before_relaxation": {"space_group": "Ia-3d", "cell": {"a": 11.983}, "sites": [["Er", "24c", 0.125, 0, 0.25], ["Al", "16a", 0, 0, 0], ["Al", "24d", 0.375, 0, 0.25], ["O", "96h", 0.0303, 0.051, 0.649]]}}, "values": {"volume_Å3_per_atom": 10.53, "density_g_per_cm3": 6.53, "formation_energy_eV_per_atom": -3.654, "band_gap_eV": 5.33, "least_direct_gap_eV": 5.33, "magnetic_order_without_4f_moments": "none"}, "measured": ["Measured at 295 K: a = 11.983 Å (Dobrzycki et al., Inorganic Chemistry, 2004; COD 4312132). The relaxed volume is 2.1% smaller. In the measured cell, the relaxed fractional coordinates put every atom within 0.02 Å of its measured place."], "notes_on_the_results": {"notes": ["Relaxed Er₃Al₅O₁₂: space group Ia-3d, 80 atoms in the primitive cell, 10.53 Å³ per atom, 6.53 g/cm³", "Neighbours: Er has 8 O (4 at 2.29 and 4 at 2.40 Å). Al1 has 6 O at 1.91 Å [AlO₆ octahedron, angles 86 to 94°]. Al2 has 4 O at 1.76 Å [AlO₄ tetrahedron, angles 100 to 114°]. O has 2 Al at 1.76 and 1.91 Å (130° apart) and 2 Er at 2.29 and 2.40 Å. The shortest Er–Al distance is 2.97 Å, Al–Al 3.33 Å and Er–Er 3.64 Å.", "Formation energy: −3.654 eV per atom, from hcp Er (space group P6_3/mmc, with weak ferromagnetic 5d moments in r²SCAN+D3), fcc Al (space group Fm-3m) and O₂ molecules.", "Magnetism: no moments survive from a start with parallel spins. Er's 4f moment is left out, since its 4f electrons are held in the core.", "Band gap (r²SCAN+D3): 5.33 eV, direct, at Γ."]}, "run_times": {"this_calculation": ["The learned potential PET-OMat, first guess at the structure, which DFT may not use (80 atoms): 11 s on 4 vCPUs (Intel Xeon).", "Our DFT code, r²SCAN+D3 single point, 2 runs (80 atoms): 15 s (4×4×4 k-mesh) and 18 s (3×3×3 k-mesh, spin-polarised) on 16 vCPUs (Intel Xeon).", "Our DFT code, r²SCAN+D3 relaxation (80 atoms, 3×3×3 k-mesh, 5 steps): 10 s on 16 vCPUs (AMD EPYC).", "Our DFT code, r²SCAN+D3 single point with band energies, 3 runs (80 atoms, 3×3×3 k-mesh): from 13 s (bands at 8 k-points) to 14 s (bands at 2 k-points) on 16 vCPUs, summing to 41 s.", "s-dftd3, D3 dispersion energies at several volumes (80 atoms): 1 s on 4 vCPUs (AMD EPYC).", "Together these used 23 vCPU-minutes."]}}